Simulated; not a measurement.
{"formula": "InAlS3", "space_group": "Cmc2_1", "property": "spin–orbit splittings at the band edges", "method": {"name": "r²SCAN with spin–orbit coupling", "program": "dft", "known_error": "In our tests on 11 semiconductors with no atom heavier than tellurium, r²SCAN's split-off energies were typically 5% under the measured ones (in Carrier and Wei, arXiv:cond-mat/0403409), while its gaps are usually too narrow, and its spin splittings have had only one test against measurement (Sakano et al., arXiv:1205.3005)."}, "notes": ["The bands, and so the gap, were made self-consistent with spin–orbit coupling, with no atom moved.", "Coordinates of k are in the reciprocal axes of the conventional cell.", "The remaining notes are on the crystal's structure and ground state.", "The gap in r²SCAN+rVV10 is typically 20 to 30% too narrow, by our tests."], "caution": "The crystal's structure or ground state is in some doubt; see the notes after the results.", "structure": {"cell": {"a": 3.756, "b": 18.111, "c": 6.151}, "sites": [["In", "4a", 0, 0.1163, 0], ["Al", "4a", 0, 0.3294, 0.0484], ["S", "4a", 0, 0.1085, 0.3883], ["S", "4a", 0, 0.2328, 0.7684], ["S", "4a", 0, 0.4346, 0.2968]], "relaxed_in": "r²SCAN+rVV10", "starting_structure": "a calculated one from the Alexandria database"}, "values": {"r²SCAN_gap_without_the_coupling_eV": 2.44, "r²SCAN_gap_with_the_coupling_eV": 2.44, "valence_top_at": "near k = (0.06, 0, 0)", "conduction_bottom_at": "near k = (0, 1, 0.19)", "valence_spin_splitting_meV": 6, "conduction_spin_splitting_meV": 0}, "ground_state": {"method": "r²SCAN+rVV10", "program": "dft", "energy_above_hull_meV_per_atom": 77, "magnetic_order": "none"}, "notes_on_the_results": {"notes": ["Without the coupling, neither edge is a threefold level that lies clear of the other bands, so no split-off energy is given.", "Spins at the valence edge: the band's two branches lie 5.7 meV apart. The edge lies 0.093 Å⁻¹ from Γ, where time reversal makes them meet, and 8.0 meV higher than the band there. That is more than the splitting, so the edge has been moved by something else, and no linear coefficient describes it. Close to Γ the band's branches part by 2αk, with α of 0.06 eV Å along [0 1 0], under 0.05 along [1 0 0], and next to nothing at right angles to both, which doesn't count as the edge's.", "Spins at the conduction edge: the band's two branches lie within 1 meV of each other. The edge lies 0.192 Å⁻¹ from the zone-boundary point k = (0, 1, 0), where time reversal makes them meet, and 110 meV lower than the band there. That is more than the splitting, so the edge has been moved by something else, and no linear coefficient describes it.", "The remaining notes are on the crystal's structure and ground state.", "Another structure of this formula, one from the Materials Project in space group P6_1, lies 73 meV per atom below the crystal."]}, "run_times": {"this_property": ["r²SCAN single point, 2 runs (10 atoms): 7 s (48 k-points) and 17 s (200 k-points) on 4 vCPUs (AMD EPYC).", "r²SCAN single point with band energies, 3 runs (10 atoms, 48 k-points): from 11 s (bands at 14 k-points) to 21 s (bands at 63 k-points) on 4 vCPUs (AMD EPYC), summing to 51 s.", "r²SCAN+SOC single point with band energies (10 atoms, 48 k-points, with a search for the band edges over many further k-points): 26 s on 16 vCPUs (AMD EPYC).", "Together these used 12 vCPU-minutes."]}}